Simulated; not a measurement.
{"formula": "PbS", "space_group": "Fm-3m", "property": "electronic permittivity and Born charges", "method": {"name": "HSE06 perturbation theory, with the ions held, on the structure from r²SCAN+rVV10", "program": "dft", "known_error": "In our tests of HSE06 on 19 crystals without moments, the electronic permittivity was typically 2% from the measured one, and at worst 35% too low."}, "notes": ["The indices and the reflectance, at normal incidence, hold well below the gap and above the vibrations, and the polarisability is by Clausius and Mossotti's relation.", "The structure's stability wasn't tested in HSE06.", "The remaining notes are on the crystal's structure and ground state.", "The ground state's two gaps alone don't show whether spin–orbit coupling has inverted the bands.", "Without spin–orbit coupling, the gap in r²SCAN+rVV10 of a compound of Pb, Bi or Po can be far wider than the real one, as it is in PbTe and Bi₂Te₃.", "With spin–orbit coupling a gap in r²SCAN+rVV10 is usually too narrow, unless the bands are inverted, so it needn't be nearer the real one than the gap without."], "caution": "Some of these results are doubtful; see the notes after them.", "values": {"electronic_permittivity": 13.4, "refractive_index": 3.65, "principal_refractive_indices": [3.654, 3.654, 3.654], "birefringence": 0.0, "reflectance_below_the_gap": 0.325, "electronic_polarisability_Å3_per_formula_unit": 10.1, "electronic_permittivity_tensor": [[13.4, 0, 0], [0, 13.4, 0], [0, 0, 13.4]], "born_charges_e": [{"site": "Pb", "mean": 4.44}, {"site": "S", "mean": -4.44}]}, "measured": ["The measured electronic permittivity is 17.2 (quoted by Zhang et al., Physical Review B, 2009).", "Measured: electronic permittivity 18.5 (NaCl type).", "Measured: electronic permittivity 18.4 (NaCl type, 77 K).", "Measured: electronic permittivity 17.2 (cubic).", "Measured: refractive index 4.1.", "Measured: refractive index 4 (at 10600 nm, 298 K)."], "structure": {"cell": {"a": 5.941}, "sites": [["Pb", "4a", 0, 0, 0], ["S", "4b", 0.5, 0.5, 0.5]], "relaxed_in": "r²SCAN+rVV10", "starting_structure": "a measured one from the Crystallography Open Database"}, "ground_state": {"method": "r²SCAN+rVV10", "program": "dft", "energy_above_hull_meV_per_atom": 0, "magnetic_order": "none"}, "notes_on_the_results": {"notes": ["Where the gap without exact exchange is narrow or closed, as it is here, HSE06's electronic permittivity can be far off. In our test on PbS, as HSE06 relaxed it, it was 24% too low.", "Spin–orbit coupling more than halves the gap in r²SCAN+rVV10, so these values, which leave it out, may be far off."]}, "run_times": {"this_property": ["HSE06 single point (2 atoms, 5×5×5 k-mesh): 3 s on 16 vCPUs (Intel Xeon).", "HSE06 DFPT permittivity and Born charges with their ground state (2 atoms, 5×5×5 k-mesh, 8×8×8 k-mesh for the field's response in a reduced basis, 3×3×3 k-mesh for the exact exchange in that response): 1.7 min on 16 vCPUs (Intel Xeon).", "Together these used 28 vCPU-minutes."]}}